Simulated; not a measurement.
{"formula": "Ba2OsH6", "space_group": "Fm-3m", "property": "Bader charges", "method": {"name": "r²SCAN, with Bader's analysis of the density", "program": "our DFT code", "known_error": "In our tests on over 100 crystals, our DFT code's and VASP's mean charges of an element differed by 0.01 e in the median, and by about 0.3 e at most, in perchlorates, where our DFT code's match a calculation with all the electrons."}, "notes": ["A Bader charge is not an oxidation state: in a salt it's usually smaller, and in an alloy it also counts how the atoms share the space.", "Our own script averages the atoms' charges, and gives any maximum of the density on a bond between two like atoms of a non-metal or metalloid to those atoms.", "The values leave out spin–orbit coupling.", "The remaining notes are on the crystal's structure and ground state.", "The gap in r²SCAN is typically 20 to 30% too narrow, by our tests.", "With spin–orbit coupling a gap in r²SCAN is usually too narrow, so it needn't be nearer the real one than the gap without."], "values": {"mean_charges_e": {"Ba": 1.45, "Os": 0.08, "H": -0.5}, "mean_basin_volumes_Å3": {"Ba": 26.4, "Os": 19.2, "H": 9.8}}, "structure": {"cell": {"a": 8.056}, "sites": [["Ba", "8c", 0.25, 0.25, 0.25], ["Os", "4a", 0, 0, 0], ["H", "24e", 0.215, 0, 0]], "relaxed_in": "r²SCAN", "starting_structure": "a calculated one from the Materials Project"}, "ground_state": {"method": "r²SCAN", "program": "our DFT code", "energy_above_hull_meV_per_atom": 0, "magnetic_order": "none"}, "run_times": {"this_property": ["Our DFT code, r²SCAN single point with Bader charges (9 atoms, 7×7×7 k-mesh): 7 s on 4 vCPUs (AMD EPYC)."]}}